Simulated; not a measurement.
{"film": "silicon-rich hydrogenated amorphous silicon nitride (SiN:H) with 13% H", "guest": "Ta", "charge": "+1", "method": "Plane-wave PAW DFT in our DFT code, at Γ, in fixed periodic cells with one added atom of the guest. Many starts were proposed by a learned potential, and r²SCAN found every structure here, with a cutoff of 330 eV, coarse grids and a held total spin. Energies are single points at those structures, with a free spin and the program's search for lower electronic states, in r²SCAN, r²SCAN+rVV10 and PBEsol at 570 eV, and in HSE06 and DD-PBE0 at 510 eV. (The cutoffs are smooth, and the program's warnings quote their upper ends, 10% higher.) Another method may prefer another site, spin or path than r²SCAN's. DD-PBE0 is PBE0 with 1/ε∞ of exact exchange, here 0.25. A full shell with a wide gap was tested for a magnetic state only in r²SCAN. There is no spin–orbit coupling, and no thermal or zero-point term. A cell's highest filled and lowest empty Kohn–Sham levels are given where they lie at the guest, shifted for its images, which can put them outside the gap.", "cells": "The film is modelled by 5 periodic cells, with no surface, which were chosen from 12 for a low energy and a wide gap. Each was built from chosen groups, with no dangling bond, by Wooten, Winer and Weaire's bond switching on our own rough springs, at a chosen 2.6 g/cm³, so its chemistry is assumed, and a deposited film has more defects. The learned potential PET-MAD-S 1.6 then relaxed each, with or without a brief anneal, and kept whichever of 50 or more local disturbances lowered it, and r²SCAN+rVV10 relaxed it to zero stress. This record uses 2 of them.", "check_against_measurements": "This film and charge haven't been checked. In the method's main check, which it missed, singly charged ions' barriers in SiO₂ and As₂Se₃ were about a quarter too low. Six looser comparisons were from 56% too low to 31% too high, and four disputed or doubtful measurements were missed by factors of 2 to 9.", "known_errors": "Cells' barriers scatter by a median 21% of their mean. A missed chain leaves a barrier too high, and a missed site too low. Searched twice as hard from another seed, 11 barriers under 2.8 eV moved by a mean of 7% (37% at worst). Higher ones are usually too high: 11 moved by a mean of 12% (39% at worst), mostly downwards. The RPA, at r²SCAN's structures, differed from 113 full shells' barriers by a mean of 4%, and VASP's r²SCAN from 14 barriers by 1%. In cells four times as large, 9 barriers at charge +1 moved by a mean of 1.4%, and 3 other saddles weren't found again. Real films have rarer and deeper traps, and other defects, than a few small cells do.", "film_alone": {"atoms_in_a_cell": {"Si": 52, "N": 56, "H": 16}, "density_g_per_cm3": 2.63, "r²SCAN_permittivity_at_Γ_as_a_median_of_three_cells": {"static": 7.06, "optical": 4.07}, "gap_at_Γ_eV": {"r²SCAN": 2.62, "r²SCAN+rVV10": 2.59, "PBEsol": 2.21, "HSE06": 3.29, "DD-PBE0": 4.03}, "flaws_summed_over_these_cells": {"Si with 3 bonds": 2}}, "definitions": "A cell's barrier is the highest top on the lowest chain of hops found that takes the guest from its lowest site to a site at least 10 Å away, and counts from the lowest site. The search, in r²SCAN, pulled the guest from the low sites in many directions, ran elastic bands between some of them, converged the saddles that mattered, and relaxed to both sides of each. The other methods were run only at the first site and r²SCAN's one or two highest tops, so they can miss their own highest. It's that atom's own barrier, with no field and no other defect. The charge is the whole cell's, and the barrier has no correction for its images. The film's strain energy is that of its atoms as they stand, with the guest taken away, over the untouched film. Its lasting change compares the last site with the first, each emptied and relaxed. Two of the film's atoms count as bonded up to 0.33 Å over their covalent radii's sum, unless both are Si, Ge, B or P and they share two or more N, O or C neighbours. A bond is listed as broken or made only if their distance also changes by over 0.5 Å, and a metal's contacts with metals, Si or Ge aren't listed.", "this_charge's_mean_energy_over_the_stablest_at_mid-gap_eV": {"r²SCAN": 0.33, "HSE06": 0.15}, "mean_barrier_eV": {"r²SCAN": 3.9, "r²SCAN+rVV10": 3.89, "PBEsol": 3.64, "HSE06": 3.91, "DD-PBE0": 3.93}, "methods_spread_percent_of_r²SCAN's": 7, "methods_agree_on_the_cells'_order": true, "rates": {"about": "log₁₀ of the rate a second of such a move, from each method's mean barrier, with an assumed prefactor of 10¹³ a second, no field, and the film and the charge unchanged. An error of 0.2 eV is 1.5 powers of ten at 400 °C.", "100 °C": {"r²SCAN": -39.7, "r²SCAN+rVV10": -39.5, "PBEsol": -36.2, "HSE06": -39.8, "DD-PBE0": -40.1, "r²SCAN's_slowest_and_fastest_cells": [-44.7, -34.7]}, "400 °C": {"r²SCAN": -16.2, "r²SCAN+rVV10": -16.1, "PBEsol": -14.3, "HSE06": -16.3, "DD-PBE0": -16.4, "r²SCAN's_slowest_and_fastest_cells": [-19.0, -13.4]}}, "by_cell": {"cell 1": {"search": "22 paths that a learned potential proposed, 927 pulls (247 of them drawing together atoms of the film that had lost a bond) and 45 bands met 515 sites and 84 converged saddles, in 46,770 force calls, of which the last 5,714 gained little or nothing. It had gone on from a lower site that was found after it first ended.", "barrier_eV": {"r²SCAN": 4.27, "r²SCAN+rVV10": 4.26, "PBEsol": 3.97, "HSE06": 4.19, "DD-PBE0": 4.21}, "r²SCAN": {"lowest_site": {"film's_bonds_changed": {"broken": {"Si–H": 1, "Si–Si": 1, "Si–N": 4}, "made": {"Si–Si": 1, "Si–N": 1, "Si–H": 1}}, "neighbours_Å": "N 2.00, N 2.00, N 2.02, Si 2.66, Si 2.76, N 2.77", "cell's_moment_μB": 0, "film's_strain_energy_eV": 10.68, "atoms_within_3.6_Å_of_the_guest_xyz": "N -0.19 1.18 -1.60; N -0.87 -1.16 1.39; N 1.72 -0.86 -0.63; Si -1.38 -1.47 -1.74; H -0.24 2.19 -1.56; Si -0.46 2.46 1.15; N -2.73 0.34 0.23; Si -2.52 -1.30 0.89; Si 0.25 -2.22 2.10; N 1.82 -1.41 2.06; Si 0.08 0.55 -3.15; Si 2.68 -1.70 0.59; Si 2.29 -1.01 -2.28; N -0.66 -1.01 -3.23"}, "highest_top": {"distance_from_the_lowest_site_Å": 1.3, "film's_bonds_changed_since_then": {"broken": {"Si–Si": 1, "Si–N": 1, "Si–H": 1}, "made": {"Si–N": 3}}, "neighbours_Å": "H 1.79, N 2.15, Si 2.21, N 2.22, N 2.22, Si 3.13, Si 3.32", "cell's_moment_μB": 0, "lowest_empty_level": {"over_the_film's_valence_edge_eV": 1.08, "share_on_the_guest": 0.48}, "film's_strain_energy_eV": 8.45, "atoms_within_3.6_Å_of_the_guest_xyz": "H 1.60 0.01 0.81; N -2.10 -0.44 0.03; Si 1.56 -1.32 -0.84; N 1.21 0.15 -1.85; N -0.16 -1.88 1.18; H 1.84 0.95 -1.83; Si -1.78 -2.20 0.68; Si -0.69 -2.33 -1.97; Si -2.88 0.74 1.14; Si 0.72 3.23 -0.18; Si -2.91 -0.48 -1.66; N -2.30 2.33 1.49"}, "hops": [{"top_eV": 3.82, "top_is": "the highest point of a pull or a band, as no saddle converged", "neighbours_at_the_top_Å": "N 1.98, N 2.05, N 2.23, N 2.48, Si 2.58, Si 2.63, N 2.89", "next_site_eV": 0.07, "neighbours_there_Å": "N 1.95, N 1.95, N 2.22, Si 2.56, Si 2.62, N 2.85, N 2.89", "guest_moves_Å": 0.2, "film's_largest_move_Å": 4.1, "lesser_sites_passed": 1}, {"top_eV": 4.27, "neighbours_at_the_top_Å": "H 1.79, N 2.15, Si 2.21, N 2.22, N 2.22, Si 3.13, Si 3.32", "next_site_eV": 1.68, "neighbours_there_Å": "H 1.74, N 1.88, N 2.29, Si 2.50, Si 2.67, N 2.83", "guest_moves_Å": 2.4, "film's_largest_move_Å": 2.7, "lesser_sites_passed": 2}, {"top_eV": 4.08, "neighbours_at_the_top_Å": "H 1.75, N 2.16, N 2.40, Si 2.43, N 2.91", "next_site_eV": 1.61, "neighbours_there_Å": "N 1.99, N 2.26, N 2.33, Si 2.40, N 2.46, H 2.56", "guest_moves_Å": 4.0, "film's_largest_move_Å": 1.5, "lesser_sites_passed": 4}, {"top_eV": 3.26, "neighbours_at_the_top_Å": "H 1.75, N 2.29, N 2.39, Si 2.56, Si 2.57, N 2.61, N 2.66, Si 2.71", "next_site_eV": 1.68, "neighbours_there_Å": "H 1.78, H 1.91, N 2.27, N 2.38, N 2.46, Si 2.46, Si 2.55, N 2.78", "guest_moves_Å": 3.6, "film's_largest_move_Å": 1.3, "lesser_sites_passed": 6}, {"top_eV": 3.44, "neighbours_at_the_top_Å": "H 1.76, H 2.01, N 2.06, N 2.25, Si 2.33, N 2.73, N 2.99", "next_site_eV": 1.28, "neighbours_there_Å": "H 1.75, N 2.02, N 2.03, Si 2.44, N 2.55, Si 2.58, N 2.64", "guest_moves_Å": 2.3, "film's_largest_move_Å": 2.6, "lesser_sites_passed": 2}, {"top_eV": 3.82, "neighbours_at_the_top_Å": "N 2.19, N 2.24, Si 2.51, N 2.57, N 2.59, N 2.73, Si 2.83", "next_site_eV": 1.76, "neighbours_there_Å": "H 1.70, H 1.75, N 1.96, H 2.18, H 2.43, N 2.45, Si 2.67", "guest_moves_Å": 5.2, "film's_largest_move_Å": 2.6, "lesser_sites_passed": 12}], "film's_bonds_changed_at_the_end": {"broken": {"Si–Si": 1, "Si–N": 1, "Si–H": 2, "N–H": 1}, "made": {"Si–H": 1, "Si–Si": 1, "Si–N": 4}}, "lasting_change_in_the_film_eV": -5.77}}, "cell 2": {"search": "6 paths that a learned potential proposed, 443 pulls (187 of them drawing together atoms of the film that had lost a bond) and 15 bands met 226 sites and 47 converged saddles, in 19,622 force calls, of which the last 7,617 gained little or nothing.", "barrier_eV": {"r²SCAN": 3.53, "r²SCAN+rVV10": 3.52, "PBEsol": 3.32, "HSE06": 3.63, "DD-PBE0": 3.65}, "r²SCAN": {"lowest_site": {"film's_bonds_changed": {"broken": {"Si–Si": 1, "Si–N": 1, "Si–H": 3}, "made": {"Si–H": 1, "Si–Si": 1}}, "neighbours_Å": "H 1.76, H 1.76, H 1.97, N 2.00, Si 2.55, N 2.63, Si 2.69, N 2.79", "cell's_moment_μB": 0, "lowest_empty_level": {"over_the_film's_valence_edge_eV": 1.41, "share_on_the_guest": 0.29}, "film's_strain_energy_eV": 7.93, "atoms_within_3.6_Å_of_the_guest_xyz": "H -1.38 0.39 -1.02; H -0.57 1.24 1.11; H 0.44 1.77 -0.74; N 1.87 -0.67 -0.27; Si -0.04 -0.65 2.46; N 0.60 -0.21 -2.55; Si -1.41 -2.22 -0.58; N 1.52 0.25 2.33; Si 0.98 1.50 -2.19; Si 1.86 -1.36 -1.87; Si 2.59 -0.72 1.34; H -3.02 -0.17 1.46"}, "highest_top": {"distance_from_the_lowest_site_Å": 3.0, "film's_bonds_changed_since_then": {"broken": {"Si–Si": 2, "Si–H": 1}, "made": {"Si–Si": 1, "Si–H": 3}}, "neighbours_Å": "N 2.09, N 2.31, Si 2.40, Si 2.44, H 2.49, Si 2.59", "cell's_moment_μB": 0, "lowest_empty_level": {"over_the_film's_valence_edge_eV": 0.77, "share_on_the_guest": 0.46}, "film's_strain_energy_eV": 4.82, "atoms_within_3.6_Å_of_the_guest_xyz": "N 0.10 0.42 -2.05; N -0.49 2.26 -0.05; Si 0.30 -2.25 -0.77; Si -2.02 1.34 0.19; Si 0.73 1.91 -1.40; H 0.89 1.43 1.84; Si -1.88 -1.75 0.33; N 2.39 1.35 -0.84; H -0.31 -0.93 2.85; Si 0.45 2.84 1.31; N -0.90 -3.21 0.18; H -2.27 -0.44 -2.46; H -2.92 1.53 -0.97; N 1.92 -2.86 -0.61"}, "hops": [{"top_eV": 2.49, "neighbours_at_the_top_Å": "H 1.75, N 1.95, H 2.18, H 2.46, Si 2.49, Si 2.51, N 2.95", "next_site_eV": 0.52, "neighbours_there_Å": "H 1.74, H 1.75, H 1.86, H 1.94, N 1.99, N 2.62, Si 2.80, N 2.81", "guest_moves_Å": 0.0, "film's_largest_move_Å": 3.1, "lesser_sites_passed": 5}, {"top_eV": 2.64, "neighbours_at_the_top_Å": "N 1.79, H 1.81, H 1.93, H 2.05, H 2.06, Si 3.12, Si 3.35", "next_site_eV": 0.54, "neighbours_there_Å": "H 1.84, H 2.08, N 2.08, Si 2.37, Si 2.41, Si 2.45, N 2.65, Si 2.73", "guest_moves_Å": 1.8, "film's_largest_move_Å": 3.8, "lesser_sites_passed": 2}, {"top_eV": 3.53, "neighbours_at_the_top_Å": "N 2.09, N 2.31, Si 2.40, Si 2.44, H 2.49, Si 2.59", "next_site_eV": 1.3, "neighbours_there_Å": "H 1.77, N 2.01, H 2.16, N 2.40, H 2.50, Si 2.50, N 2.56, Si 2.74", "guest_moves_Å": 3.3, "film's_largest_move_Å": 1.6, "lesser_sites_passed": 3}, {"top_eV": 2.36, "neighbours_at_the_top_Å": "H 1.72, H 1.89, H 2.00, N 2.02, N 2.21, Si 2.76, N 2.86", "next_site_eV": 0.4, "neighbours_there_Å": "H 1.75, H 1.78, H 1.89, N 2.00, N 2.18, N 2.49, Si 2.52", "guest_moves_Å": 1.4, "film's_largest_move_Å": 1.7, "lesser_sites_passed": 1}, {"top_eV": 2.98, "neighbours_at_the_top_Å": "H 1.70, H 1.72, H 1.85, N 1.85", "next_site_eV": 1.57, "neighbours_there_Å": "H 1.72, H 1.84, N 1.97, H 2.05, H 2.21, N 2.46", "guest_moves_Å": 2.3, "film's_largest_move_Å": 4.3, "lesser_sites_passed": 1}, {"top_eV": 3.16, "top_is": "the highest point of a pull or a band, as no saddle converged", "neighbours_at_the_top_Å": "H 1.94, N 2.03, N 2.04, N 2.23, H 2.40, N 2.42, N 2.53", "next_site_eV": 0.99, "neighbours_there_Å": "H 1.77, N 2.01, N 2.01, N 2.12, N 2.29, N 2.55, Si 3.22", "guest_moves_Å": 3.3, "film's_largest_move_Å": 2.1, "lesser_sites_passed": 3}], "film's_bonds_changed_at_the_end": {"broken": {"Si–H": 1, "Si–Si": 1, "Si–N": 2, "N–H": 1}, "made": {"Si–Si": 1, "Si–N": 2, "Si–H": 4}}, "lasting_change_in_the_film_eV": 0.73}}}, "doubts": ["Some of these results are doubtful; see the notes after them."], "notes_on_the_results": {"doubts": ["In cell 2 the guest leaves the film damaged, so a lower way probably exists, which may be a collective one."]}, "run_times": ["further relaxations at one charge, in r²SCAN at the searches' cutoff, in our DFT code, 2 runs (125 atoms): 109 to 121 s each on one H100.", "a stretch of the search for hops, in r²SCAN at the searches' cutoff, in our DFT code, 6 runs (125 atoms): 493 to 3,231 s each on one H100.", "searches for saddles and their ends with a learned potential, and not DFT, 6 runs (125 atoms): 530 to 729 s each on one shared H100.", "saddles from proposed paths, in r²SCAN at the searches' cutoff, in our DFT code, 3 runs (125 atoms): 167 to 338 s each on one H100.", "bands that could complete a lower chain, in r²SCAN at the searches' cutoff, in our DFT code, 2 runs (125 atoms): 99 to 124 s each on one H100.", "relaxations of the film with the guest taken out, in r²SCAN at the searches' cutoff, in our DFT code, 3 runs (124 atoms): 286 to 301 s each on 4 vCPUs (AMD EPYC 9755).", "single points in r²SCAN, with the search for lower states, in our DFT code, 9 runs (124 to 125 atoms): 76 to 1,552 s each on 8 vCPUs (AMD EPYC 9755).", "single points in r²SCAN, then r²SCAN+rVV10, then PBEsol, with the search for lower states, in our DFT code, 5 runs (125 atoms): 208 to 686 s each on 8 vCPUs (AMD EPYC 9755).", "single points in HSE06, then DD-PBE0, with the search for lower states, in our DFT code, 3 runs (125 atoms): 31 to 49 s each on one H100.", "single points in HSE06, then DD-PBE0, with the search for lower states, in our DFT code, 2 runs (125 atoms): 617 to 841 s each on 16 vCPUs (Intel Xeon 6975P-C)."]}